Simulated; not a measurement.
{"formula": "NaCeP2Se6", "space_group": "P2_1/c", "property": "effective masses", "method": {"name": "r²SCAN+rVV10 without spin–orbit coupling or phonons, as the bare bands' conductivity masses, averaged over each edge's carriers at 300 K", "program": "The DFT code and BoltzTraP2 26.3.1"}, "notes": ["A carrier's mass is the harmonic mean over directions.", "The distance to the next band is the least at one k-point, among the states within 0.1 eV of the edge.", "A density-of-states mass is that of one band with both spins which would hold as many carriers.", "The moments are held in their order, which a real crystal may have lost at 300 K. Another order, even of nearly the same energy, can halve or double a heavy mass.", "Values are capped at 50 mₑ. A heavier mass is only rough, and the interpolation's noise can make it far too light.", "Coordinates of k are in the reciprocal axes of the conventional cell.", "The remaining notes are on the crystal's structure and ground state.", "r²SCAN leaves the 4f electron of trivalent Ce at the Fermi level, which can make an insulator a metal. A partly filled 4f shell has several states in r²SCAN, and a calculation can end in one that is up to 0.1 eV per atom above the lowest.", "r²SCAN+rVV10 can choose the wrong magnetic order, or give one to a crystal that really has none."], "caution": "Some of these results are doubtful; see the notes after them.", "structure": {"cell": {"a": 12.112, "b": 7.681, "c": 11.686, "beta": 111.77}, "sites": [["Na", "4e", 0.1426, 0.1097, 0.3767], ["Ce", "4e", 0.3422, 0.6075, 0.5877], ["P", "4e", 0.1918, 0.6125, 0.2465], ["P", "4e", 0.3187, 0.0996, 0.7479], ["Se", "4e", 0.0833, 0.5015, 0.3392], ["Se", "4e", 0.1123, 0.7, 0.0557], ["Se", "4e", 0.2042, 0.2065, 0.1257], ["Se", "4e", 0.3079, 0.6785, 0.8525], ["Se", "4e", 0.4054, 0.1957, 0.9374], ["Se", "4e", 0.4488, 0.5261, 0.183]], "relaxed_in": "r²SCAN+rVV10", "starting_structure": "a measured one from the Crystallography Open Database"}, "values": {"electron_mass_mₑ": "over 50", "electron_masses_by_direction_mₑ": {"at 3° from c": "over 50", "along b": "over 50", "at 3° from the normal to the bc plane": "over 50"}, "electron_density_of_states_mass_mₑ": 19, "effective_density_of_conduction_states_at_300_K_per_cm3": 2e+21, "conduction_bottom_at": "near k = (0, 0.41, 0)", "distance_to_the_next_conduction_band_of_its_spin_eV": 0.0, "distance_to_the_conduction_bottom_of_the_other_spin_eV": 0.58, "hole_mass_mₑ": "over 50", "hole_masses_by_direction_mₑ": {"along b": "over 50", "at 18° from a": "over 50", "at 18° from the normal to the ab plane": "over 50"}, "hole_density_of_states_mass_mₑ": 20, "effective_density_of_valence_states_at_300_K_per_cm3": 2.3e+21, "valence_top_at": "zone-boundary point k = (0.5, 0, 0)", "distance_to_the_next_valence_band_of_its_spin_eV": 0.0, "distance_to_the_valence_top_of_the_other_spin_eV": 0.69}, "ground_state": {"method": "r²SCAN+rVV10", "program": "dft", "energy_above_hull_meV_per_atom": 0, "magnetic_order": "ferromagnetic", "kind_of_order_is_decided_in_this_method": false}, "notes_on_the_results": {"notes": ["The conduction band comes within 0.02 eV of its bottom at the zone-boundary point k = (0.5, 0, 0) too.", "Electrons, whose edge lies at a point near k = (0, 0.41, 0): 55 mₑ at 3° from c, 93 along b and 420 at 3° from the normal to the bc plane, with a harmonic mean of 95. Their band comes within 0.02 eV of that edge at the zone-boundary point k = (0.5, 0, 0), where the gap counts as direct. Their density-of-states mass, that of one band with both spins which would hold as many carriers as all their valleys do, is 18.6 mₑ. At the edge's own wavevector, the next band of its spin lies 0.01 eV higher. Among the states within 0.1 eV of the edge, that vertical distance falls to zero. The other spin's edge lies about 0.58 eV higher.", "Holes, whose edge lies at the zone-boundary point k = (0.5, 0, 0): 200 mₑ along b, 610 at 18° from a and 870 at 18° from the normal to the ab plane, with a harmonic mean of 380. Their density-of-states mass, that of one band with both spins which would hold as many carriers as all their valleys do, is 20.3 mₑ. Two bands of one spin meet at the edge, to within 5 meV. The other spin's edge lies about 0.69 eV lower.", "HSE06 puts the conduction bottom at Γ, so the electrons' masses may differ from these.", "HSE06 puts the valence top at Γ, so the holes' masses may differ from these.", "The gap of these bands, 0.98 eV, is well under HSE06's, 2.91, so their edges may be other states than the real ones, or have other shapes.", "The conduction band may be cerium's 4f, which r²SCAN misplaces.", "The interpolation failed our checks on a uniform k-mesh of 54 points, so these masses are from one of 420, with any finer points near the band edges.", "The remaining notes are on the crystal's structure and ground state.", "The magnetic order is undecided, since the lowest states are too close to rank with confidence.", "Beside the open 4f shell of trivalent Ce, the gap in r²SCAN+rVV10 usually opens at the 4f levels, and one of this size was typically a third of HSE06's in our tests."], "on_the_method": {"known_error": "We have no test on magnets or on bands as narrow as its electrons' and holes', whose masses depend strongly on the functional, and whose real carriers often hop as small polarons."}}, "run_times": {"this_property": ["r²SCAN+rVV10 single point with band energies, with its SCF unconverged, 15 runs (40 atoms, 48 k-points, spin-polarised): from 15 min (bands at 2 k-points) to 33 min (bands at 269 k-points) on 16 vCPUs, summing to 5.4 h.", "r²SCAN+rVV10 single point with band energies, 17 runs (40 atoms, 48 k-points, spin-polarised): from 5.2 min (bands at 32 k-points) to 45 min (bands at 320 k-points) on 32 vCPUs, summing to 7.2 h.", "BoltzTraP2, band interpolation and Boltzmann transport, 3 runs (40 atoms, 16 bands): from 3 s (20 irreducible k-points) to 16 s (828 irreducible k-points) on 4 vCPUs (AMD EPYC), summing to 23 s.", "Together these used 316 vCPU-hours."]}}